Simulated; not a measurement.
{"formula": "Li3Cr3TiO8", "space_group": "R-3m", "property": "magnetic ground state among collinear orders", "method": {"name": "r²SCAN+U (U = 1 eV on Cr and 1.4 eV on Ti)", "program": "dft", "known_error": "On oxides and halides with a U in our tests, it told rightly whether a magnet has a net moment or is an antiferromagnet in 158 of 184, missed measured ordered moments by 0.3 μB on average, and gave an order to 10 of 11 that really have none. Its competing phases and elements may have used any of our builds. Put on one zero, their energies agreed within 0.13 meV per atom in nine of ten, but about one magnetic run in fifty ended in another state."}, "notes": ["The moments are spins alone, and a site's is that within a sphere whose radius is about 0.4 of its atom's shortest bond.", "In our tests on oxides, the gap in r²SCAN with a U missed measured ones by 0.5 eV on average, and was about as often too wide as too narrow."], "caution": "Some of these results are doubtful; see the notes after them.", "values": {"magnetic_order": "antiferromagnetic", "kind_of_order_is_decided_in_this_method": true, "net_moment_μB_per_formula_unit": 0.0, "site_moments_μB": {"Cr": [2.42, -2.42]}, "list_of_orders": [{"order": "the ground state's order (spins opposed in 2/3 of the Cr–Cr pairs at 2.93 Å, 1/3 at 5.07 Å and 1/3 at 5.12 Å)", "energy_meV_per_magnetic_atom": -23}, {"order": "spins opposed in 2/3 of the Cr–Cr pairs at 2.93 Å, 1/3 at 5.07 Å and 2/3 at 5.12 Å", "energy_meV_per_magnetic_atom": -23}, {"order": "spins opposed in 2/3 of the Cr–Cr pairs at 2.93 Å, 2/3 at 5.07 Å and 1/3 at 5.12 Å", "energy_meV_per_magnetic_atom": -21}, {"order": "spins opposed in 2/3 of the Cr–Cr pairs at 2.93 Å, 2/3 at 5.07 Å and 2/3 at 5.12 Å", "energy_meV_per_magnetic_atom": -20}, {"order": "parallel spins", "energy_meV_per_magnetic_atom": 0}]}, "structure": {"cell": {"a": 5.832, "c": 14.541}, "sites": [["Li", "9d", 0.5, 0, 0.5], ["Cr", "9e", 0.5, 0, 0], ["Ti", "3a", 0, 0, 0], ["O", "6c", 0, 0, 0.2588], ["O", "18h", 0.1623, 0.8377, 0.0725]], "relaxed_in": "r²SCAN+U (U = 1 eV on Cr and 1.4 eV on Ti)", "starting_structure": "a calculated one from the Materials Project"}, "ground_state": {"method": "r²SCAN+U", "program": "dft", "energy_above_hull_meV_per_atom": 45}, "notes_on_the_results": {"notes": ["By their coarse meshes of k-points, the list's energies can be several meV off.", "Spins are opposed in 2/3 of the Cr–Cr pairs at 2.92 Å. The spins form (110) layers 1.5 Å apart, two up and two down.", "This is the lowest state found from eight collinear starts. The list's distances and energies, per Cr, are from rougher runs with fewer k-points, on the structure relaxed from parallel spins. With the two compared states relaxed and with the full k-points, this state lies 28 meV per Cr below parallel spins. The list leaves out further states, from −12.1 up.", "In its magnetic order, a distortion shifts atoms by up to 0.02 Å, which is averaged out in the structure that is given."]}}